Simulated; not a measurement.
{"formula": "La4InGe2", "space_group": "I-42d", "property": "plasma frequency and Fermi velocity", "method": {"name": "r²SCAN", "program": "The DFT code and BoltzTraP2 26.3.1", "known_error": "In our tests on 28 metals, its plasma frequencies missed the measured ones by 13% in the median and were mostly too high, most of all in the magnets Fe and FeSn, at 1.7 and 2.6 times the measured."}, "notes": ["BoltzTraP2 interpolated the bands from 349 irreducible k-points. The sums over the Fermi surface are at 300 K, without spin–orbit coupling. The plasma frequency is Drude's, unscreened. All electrons are taken to have one mean free path λ, which isn't calculated. Correlations that make electrons heavier are left out."], "values": {"plasma_frequency_eV": 1.6, "rms_fermi_velocity_1e5_m_per_s": 1.76, "resistivity_times_mean_free_path_1e-16_ohm_m2": 37.8, "lowest_plasma_frequency_eV": 1.5, "highest_plasma_frequency_eV": 1.65, "resistivity_times_mean_free_path_along_best_axis_1e-16_ohm_m2": 35.7, "resistivity_times_mean_free_path_along_worst_axis_1e-16_ohm_m2": 43.1}, "structure": {"cell": {"a": 9.505, "c": 9.551}, "sites": [["La", "16e", 0.0713, 0.1747, 0.314], ["In", "4a", 0, 0, 0], ["Ge", "8d", 0.3724, 0.25, 0.125]], "relaxed_in": "r²SCAN", "starting_structure": "a calculated one from the Alexandria database"}, "ground_state": {"method": "r²SCAN", "program": "dft", "energy_above_hull_meV_per_atom": 72, "magnetic_order": "none"}, "notes_on_the_results": {"notes": ["The plasma frequency is 1.65 eV in the ab plane and 1.50 along c, with a root mean square of 1.60. On their own k-mesh, these sums have 0.97 states per eV and atom at the Fermi level.", "The resistivity times λ is 35.7 × 10⁻¹⁶ Ω m² in the ab plane and 43.1 along c, with a harmonic mean of 37.8."]}, "run_times": {"this_property": ["r²SCAN single point with band energies, 7 runs (14 atoms, 5×5×5 k-mesh): from 19 s (bands at 27 k-points) to 1.7 min (bands at 349 k-points) on 16 vCPUs (Intel Xeon), summing to 6.5 min.", "BoltzTraP2, band interpolation and Boltzmann transport, 4 runs (14 atoms, 8 bands): from 2 s (27 irreducible k-points) to 3 s (349 irreducible k-points) on 4 vCPUs (AMD EPYC), summing to 9 s.", "Together these used 1.7 vCPU-hours."]}}